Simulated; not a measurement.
{"step": "CCO* → C2* + O*", "covered_by": "O*, 12 in the cell, or 10.7 a nm²", "face": "Mo(110)", "about": "Part of a network of reactions for the thermal atomic layer deposition of Mo on itself. The slab was cut from the crystal at rev-vdW-DF2's lattice (a = 3.149 Å), and is 6.7 Å thick, with its lowest 50% of atoms held. In rev-vdW-DF2's tests of this slab with Cl, CO and an adatom, a finer k-mesh than the energies' moved an energy of adsorption by up to 0.03 eV (1.5%), a wider cell (where the site was the same) by 0.02 eV (0.8%), and more held layers by 0.02 eV (0.9%), where the percentages are of those energies' mean size. ", "method": "Plane-wave PAW DFT in our DFT code. rev-vdW-DF2 made the structures and vibrations, from starts that learned potentials proposed, and r²SCAN+rVV10, optB88-vdW and RPBE are single points on those structures. optB88-vdW is close kin to rev-vdW-DF2, so their agreement shows little. RPBE has no dispersion, so it binds large fragments too weakly, to the slab and to each other. A star marks what is adsorbed. Energies are electronic, with no zero-point energy unless they say so. PET-MAD ran with D3 dispersion. The slab is Mo64, with its lowest 32 atoms held, in a cell of 1.12 nm² by 22.5 Å, with a dipole correction. Its k-mesh is 2×2 shifted for structures and 3×3 for energies, which are extrapolated from a Gaussian smearing of 0.2 eV. Each energy had a search for lower electronic states. rev-vdW-DF2's also tested for a magnet, and the other methods have spin only where it found one. In a bond or a structure the slab's atoms are marked (s) and the layer's (l), and z is from the slab's highest atom under the layer alone. Atoms count as bonded within 1.22 times the sum of their covalent radii plus 0.1 Å, and hollows of different stacking aren't told apart. Wavenumbers are with the slab held still, so by the reduced mass the stretch of a bond to one of its atoms is too low, by up to about half where that atom is much the lighter. The layer is held still too, so the stretch of a heavy atom's bond to one of its light atoms can be several times too low. The layer's copies are spectators, and whatever the equation names is added to them. Every structure has that same count, which stay whole on the slab but are arranged anew, and its energy is taken against the layer alone, as its own search arranged it, which needn't be the lowest way. What is added can squeeze the spectators into the rest of a small cell, which can cost more than on a wide face at this coverage. Only a metal atom that is added, bare or in a complex, may bond to spectators, and not if one of its ligands is their like. Any other bond to one counts as another species, and so as another step. Whether such a layer would form, or last at a process's temperature, isn't tested here. Each reactant and product is at its lowest found, in a cell of its own with the whole layer.", "the_layer_alone_in_rev-vdW-DF2": {"copies_by_their_bonds": {"O to 3 Mo": 11, "O to 4 Mo": 1}}, "search": "The learned potential PET-MAD began 18 scans and 40 guesses with the bonds half made, tried tops in 64 further arrangements of the spectators, and refined the lowest. DFT tried 3 of its lowest paths, and a lower one may exist. Moves between sites, of the spectators too, are taken to be faster than the step.", "known_errors": ["Against 15 barriers of small molecules on Ru, Rh, Ir and NiAl, derived from measurements (three are those of functionals that match molecular beams, one of them RPBE), the mean absolute error was 0.41 eV (46% of the mean size) in rev-vdW-DF2, 0.50 (55%) in r²SCAN+rVV10, 0.35 (39%) in optB88-vdW and 0.16 (18%) in RPBE. On average rev-vdW-DF2 put the 7 from the gas 0.56 eV (77%) too low, the 5 splittings on the surface 0.29 eV (31%) too low and the 3 recombinations 0.28 eV (22%) too high. In rev-vdW-DF2, 29 differences between them of over 0.2 eV (0.87 on average) were 58% off, and 86% had the right sign. So rev-vdW-DF2 missed our pass mark (0.2 eV and 25%, with differences under 50% off and 85% right in sign). RPBE met it. Trends between faces are barely tested. No measured case had a halogen, a precursor or a large ligand, or was on Mo or a silicide.", "No measured case had B, Si, P, a bare cluster or a C–C scission, and the error in an energy of formation grows with each atom.", "That check is of clean faces. Among spectators only two values were checked, water's binding among O on Ru and CO's barrier to burning among O on Rh (with 0.44 of a layer, against the measured 0.5), and the mean absolute error was 0.18 eV (20% of the mean size) in rev-vdW-DF2, 0.33 (37%) in r²SCAN+rVV10, 0.18 (21%) in optB88-vdW and 0.27 (30%) in RPBE. These are too few for a pass.", "A lower arrangement may exist. A fragment that is no step's reactant has seldom had such a start.", "Of 161 random states and tops on covered faces, a search twice as long from another seed found one lower by over 0.1 eV for 29 (18%), by 1.12 eV at most, and only a higher one for 25. It found one for 1 of the 2 that had none.", "In 14 random cases with no spin in the narrower cells, VASP's r²SCAN+rVV10 gave the saddles' heights over their two ends within 0.008 eV of this program's on average (1.0% of their mean size), and 0.04 eV at worst."], "outcome": "The top is a saddle that was converged on DFT's forces, with a negative curvature along its mode. DFT relaxations from its two sides gave the structures before and after it. Those could stop at 0.05 eV/Å, so either may be a shelf and no true minimum.", "top_above_the_reactants_eV": {"covered": {"r²SCAN+rVV10": 2.17, "optB88-vdW": 2.24, "RPBE": 2.9}, "clean": {"rev-vdW-DF2": 0.53, "r²SCAN+rVV10": 0.51, "optB88-vdW": 0.52, "RPBE": 0.72}}, "top_above_the_products_eV": {"covered": {"r²SCAN+rVV10": 2.34, "optB88-vdW": 2.14, "RPBE": 2.23}, "clean": {"rev-vdW-DF2": 2.7, "r²SCAN+rVV10": 2.87, "optB88-vdW": 2.74, "RPBE": 2.7}}, "reaction_energy_eV": {"covered": {"rev-vdW-DF2": 0.01, "r²SCAN+rVV10": -0.17, "optB88-vdW": 0.1, "RPBE": 0.67, "range": "0.84 eV, 354% of their mean size (0.27 eV without RPBE)", "signs": "differ"}, "clean": {"rev-vdW-DF2": -2.17, "r²SCAN+rVV10": -2.36, "optB88-vdW": -2.22, "RPBE": -1.98}}, "rise_of_the_top_from_the_clean_face_eV": {"r²SCAN+rVV10": 1.98, "optB88-vdW": 1.93, "RPBE": 2.25, "signs": "agree"}, "rates": {"about": "By transition-state theory, at kT/h over the highest in free energy of the top and the two sides, with no tunnelling, diffusion or count of equivalent paths. Where two fragments meet, a constant is per site, and is to be multiplied by both coverages. The adsorbate's atoms vibrate harmonically on a rigid slab, with imaginary modes and those under 50 cm⁻¹ raised to that, which understates the entropy of what is loosely bound. They leave out the layer's own vibrations and the entropy of its arrangements.", "°C": [200, 300, 400], "forward": {"rev-vdW-DF2_zero_point_change_to_the_top_eV": -0.07, "rev-vdW-DF2_prefactor_over_the_top_at_300_°C_per_s": "2.5e+11", "log10_rate_constant_per_s": {"rev-vdW-DF2": [-10.9, -7.0, -4.3], "r²SCAN+rVV10": [-10.9, -7.1, -4.3], "optB88-vdW": [-11.8, -7.8, -4.9], "RPBE": [-18.8, -13.6, -9.8], "range": [7.9, 6.6, 5.5], "range_without_RPBE": [0.9, 0.8, 0.6]}}, "backward": {"rev-vdW-DF2_zero_point_change_to_the_top_eV": -0.04, "rev-vdW-DF2_prefactor_over_the_top_at_300_°C_per_s": "9.2e+12", "log10_rate_constant_per_s": {"rev-vdW-DF2": [-9.6, -5.6, -2.8], "r²SCAN+rVV10": [-11.6, -7.3, -4.2], "optB88-vdW": [-9.5, -5.5, -2.7], "RPBE": [-10.4, -6.3, -3.4], "range": [2.1, 1.8, 1.5], "range_without_RPBE": [2.1, 1.8, 1.5]}}}, "in_rev-vdW-DF2": {"apart": {"CCO*": "C to 4 Mo", "C2*": "C to 3 Mo (×2)", "O*": "O to 3 Mo"}, "along_the_path": {"before": {"eV_against_the_top_on_the_structures_mesh": -0.13, "parting_C2–O3_Å": 1.36, "bonded": "C to 3 Mo (×2); O to 2 Mo"}, "top": {"eV_against_the_top_on_the_structures_mesh": 0.0, "parting_C2–O3_Å": 1.6, "bonded": "C to 3 Mo (×2); O to 3 Mo"}, "after": {"eV_against_the_top_on_the_structures_mesh": -0.99, "parting_C2–O3_Å": 2.33, "bonded": "C to 3 Mo (×2); O to 3 Mo"}}, "at_the_top": {"bonds_to_the_slab_Å": {"C1–Mo(s)": [2.09], "C2–Mo(s)": [2.1, 2.21, 2.32], "O3–Mo(s)": [2.09, 2.2, 2.23]}, "own_bonds_Å": {"C1–C2": 1.36, "C2–O3": 1.6}, "bader_charge_e": -1.7, "bader_charges_e": {"C1": -0.62, "C2": -0.22, "O3": -0.85}, "work_function_eV": {"the_layer_alone": 5.94, "with_it": 6.07}, "wavenumbers_cm-1": "470i 305 381 427 435 494 515 596 1310", "to_the_nearest_spectators_Å": ["C1–O(l) 2.64", "O3–O(l) 2.69", "O3–O(l) 2.83"], "structure_Å": "C1 0.00 0.00 1.30; C2 1.14 -0.75 1.35; O3 1.02 -2.35 1.31; Mo(s) -0.27 -1.58 -0.14; Mo(s) -1.44 1.08 0.24; Mo(s) 1.28 1.09 -0.05; Mo(s) 2.54 -1.44 -0.05; Mo(s) 0.92 -4.06 -0.08; O(l) -0.18 2.60 0.91; O(l) -1.65 -2.43 1.10; O(l) 3.85 -2.39 1.10"}}, "run_times": ["a search for a fragment's layers with the learned potential PET-MAD (89 atoms): 1,288 s on 16 vCPUs (AMD EPYC).", "anneals by molecular dynamics, and relaxations with a learned potential, and not DFT (76 atoms): 125 s on one shared H100.", "relaxations with a learned potential, and not DFT (76 atoms): 2 s on one shared H100.", "rev-vdW-DF2 relaxation of a slab in our DFT code, 5 runs (76 atoms): 40 to 62 s each on 16 vCPUs (AMD EPYC).", "rev-vdW-DF2 single point on a slab in our DFT code, with a search for lower electronic states, 3 runs (76 to 79 atoms): 17 to 1,124 s each on 16 vCPUs (AMD EPYC, Intel Xeon).", "a search for a fragment's poses with the learned potential PET-MAD (67 atoms): 355 s on 16 vCPUs (AMD EPYC).", "a search for a step's saddles with the learned potential PET-MAD, 2 runs (67 to 79 atoms): 272 to 656 s each on 16 vCPUs (AMD EPYC).", "a search for a fragment's poses among spectators with the learned potential PET-MAD (79 atoms): 334 s on 16 vCPUs (Intel Xeon).", "rev-vdW-DF2 search for a saddle and its ends in our DFT code, with the learned potential PET-MAD choosing the steps (79 atoms): 3,250 s on 16 vCPUs (Intel Xeon).", "r²SCAN+rVV10 single point on a slab in our DFT code, with a search for lower electronic states, 2 runs (76 to 79 atoms): 117 to 192 s each on 16 vCPUs (AMD EPYC).", "optB88-vdW single point on a slab in our DFT code, with a search for lower electronic states, 2 runs (76 to 79 atoms): 35 to 165 s each on 16 vCPUs (AMD EPYC, Intel Xeon).", "RPBE single point on a slab in our DFT code, with a search for lower electronic states, 2 runs (76 to 79 atoms): 31 to 64 s each on 16 vCPUs (AMD EPYC).", "rev-vdW-DF2 force constants of an adsorbate by finite differences in our DFT code (79 atoms): 361 s on 16 vCPUs (AMD EPYC)."]}